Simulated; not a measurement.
{"formula": "AgGaO2", "space_group": "P6_3/mmc", "property": "orbital make-up of the electronic states", "method": {"name": "r²SCAN, with Löwdin's projections of the states", "program": "our DFT code", "known_error": "In our tests on 61 crystals, our DFT code and VASP agreed within 0.05 eV on a centre and 1 point on a share nine times in ten, but another choice of orbitals often changes a share by 10 to 60% of itself, and typically moves a centre by 0.1 eV, or by 0.3 for an early metal's d and 0.7 for a metal's p."}, "notes": ["Our DFT code projects the states on free atoms' orbitals, made orthogonal by Löwdin's method, and our own script averages over energy, so counts and shares are approximate.", "A shell's centre is the mean energy of the middle 80% of its filled states, over all its element's atoms, and its marks are the means around their 10% and 90% points. Its count includes its share of the bonds, so a formally empty shell has one too.", "What a shell has below the lowest energy that is counted, as in the 2s bands of N, O and F, is left out, so its count can be short.", "Energies are from the valence-band top, and states are counted down to −12 eV, or −17 for Ga 4s. A shell may have gaps between its marks, so its centre is a mean and needn't be a level. Weight in a distant band can pull a mark far out, and the centre too.", "The shares of the highest filled and the lowest empty state are means over any states that are degenerate with them. Those within 0.3 eV can differ, since a flatter band nearby can outweigh that state.", "The remaining notes are on the crystal's structure and ground state.", "r²SCAN puts Cu's and Ag's filled d levels too high, so such a compound's gap is typically 0.8 to 1.5 eV too narrow, and can close."], "caution": "Some of these results are doubtful; see the notes after them.", "structure": {"cell": {"a": 2.984, "c": 12.418}, "sites": [["Ag", "2c", "1/3", "2/3", 0.25], ["Ga", "2a", 0, 0, 0], ["O", "4f", "1/3", "2/3", 0.0808]], "relaxed_in": "r²SCAN", "starting_structure": "a calculated one from the Open Quantum Materials Database"}, "values": {"filled_shells": {"Ag 4d": {"electrons_per_atom": 9.7, "centre_eV": -3.24, "lower_mark_eV": -4.7, "upper_mark_eV": -1.5}, "Ga 4s": {"electrons_per_atom": 0.5, "centre_eV": -6.5, "lower_mark_eV": -7.2, "upper_mark_eV": -3.7}, "Ga 4p": {"electrons_per_atom": 0.7, "centre_eV": -4.49, "lower_mark_eV": -6.2, "upper_mark_eV": -2.3}, "O 2p": {"electrons_per_atom": 5.0, "centre_eV": -3.58, "lower_mark_eV": -6.5, "upper_mark_eV": -1.3}}, "shares_within_0.3_eV_of_the_valence_band_top_percent": {"Ag 4d": 50, "O 2p": 40, "the rest": 9}, "shares_within_0.3_eV_of_the_conduction_band_bottom_percent": {"Ag 4d": 21, "Ga 4s": 12, "O 2p": 9, "Ga 4p": 1, "the rest": 57}, "shares_of_the_highest_filled_state_percent": {"Ag 4d": 52, "O 2p": 39, "the rest": 9}, "shares_of_the_lowest_empty_state_percent": {"Ag 4d": 23, "Ga 4s": 14, "O 2p": 4, "the rest": 60}}, "ground_state": {"method": "r²SCAN", "program": "our DFT code", "energy_above_hull_meV_per_atom": 0, "magnetic_order": "none"}, "notes_on_the_results": {"notes": ["The rest of the states lies in shells that aren't named, such as most elements' outer s, or in no orbital, as between the atoms. At the conduction-band bottom it is so large that the named shells are a poor description. Most metals' empty p shells aren't projected on, so their neighbours' counts and shares take in part of that weight."]}, "run_times": {"this_property": ["Our DFT code, r²SCAN single point with density of states (8 atoms, 300 k-points, 2,205-point k-mesh for the density of states): 9 s on 4 vCPUs (AMD EPYC)."]}}